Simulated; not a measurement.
{"formula": "Ca2PdZn3", "space_group": "R-3m", "property": "plasma frequency and Fermi velocity", "method": {"name": "r²SCAN", "program": "The DFT code and BoltzTraP2 26.3.1", "known_error": "In our tests on 28 metals, its plasma frequencies missed the measured ones by 13% in the median and were mostly too high, most of all in the magnets Fe and FeSn, at 1.7 and 2.6 times the measured."}, "notes": ["BoltzTraP2 interpolated the bands from 189 irreducible k-points. The sums over the Fermi surface are at 300 K, without spin–orbit coupling. The plasma frequency is Drude's, unscreened. All electrons are taken to have one mean free path λ, which isn't calculated. Correlations that make electrons heavier are left out."], "structure": {"cell": {"a": 5.407, "c": 13.603}, "sites": [["Ca", "6c", 0, 0, 0.3741], ["Pd", "3a", 0, 0, 0], ["Zn", "9d", 0.5, 0, 0.5]], "relaxed_in": "r²SCAN", "starting_structure": "a calculated one from the Alexandria database"}, "values": {"plasma_frequency_eV": 5.76, "rms_fermi_velocity_1e5_m_per_s": 6.59, "resistivity_times_mean_free_path_1e-16_ohm_m2": 11.1, "lowest_plasma_frequency_eV": 5.55, "highest_plasma_frequency_eV": 5.87, "resistivity_times_mean_free_path_along_best_axis_1e-16_ohm_m2": 10.8, "resistivity_times_mean_free_path_along_worst_axis_1e-16_ohm_m2": 11.8}, "ground_state": {"method": "r²SCAN", "program": "dft", "energy_above_hull_meV_per_atom": 36, "magnetic_order": "none"}, "notes_on_the_results": {"notes": ["The plasma frequency is 5.87 eV in the ab plane and 5.55 along c, with a root mean square of 5.76. On their own k-mesh, these sums have 0.56 states per eV and atom at the Fermi level.", "The resistivity times λ is 10.8 × 10⁻¹⁶ Ω m² in the ab plane and 11.8 along c, with a harmonic mean of 11.1.", "The remaining notes are on the crystal's structure and ground state.", "The crystal's relaxation began in space group C2/m with 6 atoms in the primitive cell, and ended within 0.03 Å of the higher symmetry of space group R-3m."]}, "run_times": {"this_property": ["r²SCAN single point with band energies, 2 runs (6 atoms, 432 k-points): 9 s (bands at 85 k-points) and 20 s (bands at 189 k-points) on 4 vCPUs (AMD EPYC).", "r²SCAN single point with band energies (6 atoms, 432 k-points, bands at 320 k-points): 10 s on 16 vCPUs (AMD EPYC).", "BoltzTraP2, band interpolation and Boltzmann transport, 2 runs (6 atoms, 4 bands): 8 s (85 irreducible k-points) and 10 s (189 irreducible k-points) on 4 vCPUs (AMD EPYC).", "Together these used 5.8 vCPU-minutes."]}}